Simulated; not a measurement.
{"material": "amorphous SiO₂/largely crystalline HfO₂ with an oxide layer of 75% Ac and 25% Sr", "family": "dipole layers between amorphous silica and largely crystalline hafnia", "design": {"dopant": "Ac", "codopant": "Sr", "share": 25}, "added_cations_1e14_per_cm2": {"Ac": 5.44, "Sr": 1.81}, "method": "Learned potentials made this structure. NEP89 quenched the two films, and PET-MAD relaxed them, and then, with every mass set to 25 u, melted the middle of the stack at 5000 K, held it at 3200 K for 4.5 ps, cooled it to 1400 K in 9 ps and then to 100 K, and relaxed it. r²SCAN at 500 eV (PAW, Γ point, dipole correction) then relaxed it for up to 12 steps, towards 0.12 eV/Å. Atoms tagged 0 stayed where the potentials put them, and those tagged 2 moved as one body. The undoped stacks' and crystalline oxides' values were calculated beforehand in the DFT code, with the same PAW files. A threshold shift is the vacuum step of a blank, which is the same stack with a layer of HfO₂, less this stack's.", "check_against_measurements": "This method missed its check: for six elements, differences between mean shifts were 0.32 V off, where 0.25 was allowed and predicting no change gives 0.44. That supports a large change's direction, and not its size. The other quantities are unchecked. No measured shift was compared for Ac. Measured with Sr alone, in other stacks: the most negative of five caps of unknown dose (Kirsch et al., Applied Physics Letters, 2008), whose shifts were 0.25 to 0.6 V in size (Sivasubramani et al., VLSI Symposium 2007).", "limits": "There is no silicon channel, gate metal or fixed charge, and the layer was put at the interface by hand. The potentials have no explicit long-range electrostatics. PET-MAD's energies favour large dipoles more than r²SCAN's do, so it probably exaggerates differences between layers. The slab's free faces can set its gap. The melt's height is fixed by an assumed volume for each oxide, which the added thickness mostly repeats.", "note": "This is one small glass. Its step scatters from glass to glass by 0.6 to 1.2 V, depending on the layer, so only the mean of many is a prediction. A state's shares are as the DFT code divides it among the atoms, and another division would give other shares.", "zero_of_the_shifts": "The blank only adds HfO₂ to HfO₂, which should shift nothing, yet its vacuum step lies 0.26 ± 0.05 V from that of the stack with no layer, for an unknown cause. So the zero of these shifts is unsure by about that much, and those from the blank were mostly more negative than the measured ones.", "threshold_shift_of_all_cells_V": {"mean": -0.721, "standard_error": 0.079, "cells": 128, "mean_from_the_stack_with_no_layer": -0.456}, "r2SCAN": {"vacuum_step_hafnia_less_silica_eV": -0.524, "slab_gap_eV": 4.122, "highest_filled_state_shares": {"O": 0.93, "Si": 0.0, "Hf": 0.04, "Ac": 0.02, "Sr": 0.01}, "lowest_empty_state_shares": {"O": 0.62, "Si": 0.12, "Hf": 0.16, "Ac": 0.08, "Sr": 0.02}, "threshold_shift_V": -1.068, "largest_force_left_eV_per_angstrom": 0.085, "dopants": {"Ac": {"effective_coordination_number": 6.17, "oxygen_bond_angstrom": 2.579, "share_of_its_oxygens_on_Si": 0.47, "share_of_its_oxygens_on_Hf": 0.62}, "Sr": {"effective_coordination_number": 5.54, "oxygen_bond_angstrom": 2.579, "share_of_its_oxygens_on_Si": 0.5, "share_of_its_oxygens_on_Hf": 0.58}}, "Si_O_Si_bridges": 41, "oxygens_on_one_Si": 14, "O_O_bonds": 0}, "structure_from_the_learned_potentials": {"cell_angstrom": [10.5, 10.5, 30.0], "elements": "O O O Si O O Si O O Si Si Si O O Si Si O Si O Si O Si Si Si O O Si O Si O O O Si Si O O Si O O Si O O Si O O O O O O O O O O Si O Si Si O O Si O O O O O O O O Si O O O O O O O Hf Hf Hf Hf Hf Hf O Hf O Hf O O O O Hf O Hf O O O Hf O O Hf O O O O O O Hf Hf O O O O Hf Hf O O O O O O O O O O Hf O O O O O Hf Hf Hf Hf O Hf O Hf O O O O O Hf Ac Sr Ac O O O O Ac Ac O Ac O O O O Ac Sr O O", "tags": "1001000010000011101111011111001000101000010000101111001100011000011101012112222121111112122211222211221111112121212121112122212122112222121212211111111111111111111", "positions_angstrom": [[0.518, 2.058, 14.36], [1.394, 6.51, 7.721], [8.62, 4.161, 5.464], [0.362, 5.509, 10.723], [8.257, 10.079, 9.004], [5.277, 7.773, 5.936], [3.845, 8.242, 6.504], [9.301, 0.424, 6.902], [5.845, 8.691, 10.095], [4.896, 7.31, 9.214], [1.675, 0.043, 9.089], [8.517, 4.153, 8.592], [9.757, 8.275, 7.635], [2.667, 0.768, 8.052], [7.306, 9.484, 10.283], [6.992, 1.992, 11.263], [5.729, 2.301, 12.281], [6.628, 7.547, 6.79], [4.206, 6.413, 10.377], [0.842, 3.321, 15.357], [4.049, 2.153, 10.213], [9.199, 8.85, 12.559], [4.367, 3.67, 6.506], [7.835, 7.618, 15.013], [1.955, 0.188, 10.702], [0.66, 3.999, 10.33], [8.236, 4.642, 11.58], [2.072, 10.088, 13.346], [2.022, 5.938, 6.339], [6.277, 7.185, 8.356], [8.406, 8.611, 11.146], [3.202, 4.806, 6.372], [3.911, 0.792, 7.042], [8.727, 9.536, 7.553], [6.539, 2.564, 9.806], [3.847, 7.892, 8.108], [2.795, 9.922, 11.946], [3.892, 2.138, 6.084], [4.679, 3.568, 8.096], [0.535, 7.675, 8.442], [0.061, 2.708, 6.633], [8.298, 2.908, 11.733], [7.195, 4.681, 6.134], [7.486, 8.92, 6.722], [1.434, 8.998, 8.686], [0.747, 5.16, 5.622], [1.286, 7.512, 15.458], [3.81, 9.864, 6.261], [0.071, 6.829, 9.784], [7.141, 0.394, 11.151], [9.751, 10.357, 12.764], [3.019, 2.462, 12.675], [7.202, 4.192, 7.672], [10.064, 4.243, 6.283], [6.983, 5.138, 12.385], [3.159, 6.863, 11.578], [5.148, 2.332, 9.024], [7.341, 6.294, 6.073], [0.371, 0.977, 8.888], [4.208, 1.866, 11.801], [0.969, 4.731, 14.47], [2.702, 7.331, 5.749], [9.688, 4.899, 7.735], [8.979, 2.593, 8.708], [5.714, 4.137, 5.656], [1.716, 6.073, 11.556], [2.33, 2.973, 16.037], [8.198, 4.886, 9.974], [9.943, 1.676, 7.757], [2.973, 8.441, 11.333], [5.21, 1.019, 8.038], [4.213, 0.224, 12.048], [9.916, 1.006, 24.536], [9.708, 5.311, 11.944], [10.382, 7.269, 20.391], [1.167, 3.399, 22.52], [2.92, 4.817, 23.002], [1.167, 2.154, 24.108], [8.173, 7.399, 24.111], [9.482, 0.402, 19.018], [6.419, 4.818, 23.001], [8.557, 3.331, 20.312], [5.709, 3.589, 15.705], [8.475, 8.09, 20.494], [8.716, 8.308, 16.221], [5.8, 0.652, 18.97], [5.178, 4.611, 18.558], [8.178, 8.648, 22.529], [8.06, 6.029, 14.998], [1.169, 5.927, 22.721], [9.92, 10.063, 23.014], [1.171, 8.648, 22.528], [1.218, 5.672, 20.085], [7.58, 1.719, 19.185], [9.923, 8.695, 24.491], [2.918, 8.697, 24.484], [8.168, 2.152, 24.106], [2.917, 3.449, 24.476], [2.958, 3.456, 18.753], [6.641, 5.811, 19.24], [9.918, 3.448, 24.482], [4.668, 0.678, 22.717], [10.049, 2.097, 19.845], [2.95, 9.845, 20.902], [6.457, 4.416, 20.794], [9.819, 9.767, 20.898], [4.721, 8.532, 20.376], [4.034, 3.802, 17.024], [4.67, 5.931, 22.713], [4.715, 1.794, 17.433], [6.416, 3.448, 24.472], [5.484, 7.417, 18.42], [2.917, 10.065, 23.01], [7.013, 8.551, 17.462], [2.923, 6.254, 24.53], [4.548, 1.757, 20.09], [8.171, 0.675, 22.722], [9.972, 4.703, 20.786], [10.082, 3.54, 16.35], [2.904, 4.864, 20.918], [2.918, 1.008, 24.532], [8.034, 9.444, 19.078], [1.166, 0.676, 22.723], [4.666, 3.405, 22.518], [6.418, 10.066, 23.01], [6.076, 9.96, 20.741], [6.42, 6.255, 24.529], [1.275, 5.921, 18.186], [8.174, 3.399, 22.52], [8.171, 5.928, 22.718], [1.276, 6.543, 13.794], [4.408, 3.676, 20.272], [4.667, 2.154, 24.102], [4.672, 7.401, 24.108], [9.919, 6.253, 24.534], [9.92, 4.814, 23.006], [3.86, 5.632, 16.158], [1.17, 7.4, 24.112], [8.145, 7.011, 18.617], [6.421, 8.697, 24.482], [2.633, 7.431, 19.925], [4.67, 8.653, 22.526], [6.416, 1.008, 24.53], [1.242, 8.856, 20.464], [2.535, 1.073, 18.459], [9.724, 5.915, 16.97], [7.826, 2.548, 16.771], [4.345, 9.678, 18.722], [6.555, 7.244, 20.723], [8.08, 4.333, 18.592], [8.028, 8.484, 13.67], [0.299, 10.022, 15.24], [5.623, 5.478, 14.321], [2.358, 10.271, 16.368], [3.009, 7.532, 17.258], [3.41, 6.602, 13.164], [0.774, 9.836, 18.774], [9.509, 0.771, 17.082], [6.296, 7.796, 15.613], [0.506, 2.074, 11.942], [3.674, 1.069, 14.864], [6.614, 10.445, 17.167], [10.432, 7.826, 12.991]]}, "structure_after_r2SCAN": {"cell_angstrom": [10.5, 10.5, 30.0], "elements": "O O O Si O O Si O O Si Si Si O O Si Si O Si O Si O Si Si Si O O Si O Si O O O Si Si O O Si O O Si O O Si O O O O O O O O O O Si O Si Si O O Si O O O O O O O O Si O O O O O O O Hf Hf Hf Hf Hf Hf O Hf O Hf O O O O Hf O Hf O O O Hf O O Hf O O O O O O Hf Hf O O O O Hf Hf O O O O O O O O O O Hf O O O O O Hf Hf Hf Hf O Hf O Hf O O O O O Hf Ac Sr Ac O O O O Ac Ac O Ac O O O O Ac Sr O O", "tags": "1001000010000011101111011111001000101000010000101111001100011000011101012112222121111112122211222211221111112121212121112122212122112222121212211111111111111111111", "positions_angstrom": [[0.356, 2.291, 14.237], [1.394, 6.51, 7.721], [8.62, 4.161, 5.464], [0.349, 5.539, 10.673], [8.257, 10.079, 9.004], [5.277, 7.773, 5.936], [3.845, 8.242, 6.504], [9.301, 0.424, 6.902], [5.814, 8.69, 10.077], [4.896, 7.31, 9.214], [1.675, 0.043, 9.089], [8.517, 4.153, 8.592], [9.757, 8.275, 7.635], [2.667, 0.768, 8.052], [7.278, 9.485, 10.263], [6.98, 1.988, 11.249], [5.722, 2.262, 12.267], [6.628, 7.547, 6.79], [4.216, 6.384, 10.342], [0.722, 3.605, 15.156], [4.047, 2.174, 10.201], [9.355, 8.996, 12.328], [4.367, 3.67, 6.506], [7.873, 8.061, 14.854], [1.972, 0.229, 10.679], [0.65, 4.084, 10.136], [8.215, 4.645, 11.559], [2.149, 9.937, 13.332], [2.022, 5.938, 6.339], [6.277, 7.185, 8.356], [8.366, 8.585, 11.088], [3.202, 4.806, 6.372], [3.911, 0.792, 7.042], [8.727, 9.536, 7.553], [6.545, 2.554, 9.784], [3.847, 7.892, 8.108], [2.798, 9.899, 11.892], [3.892, 2.138, 6.084], [4.679, 3.568, 8.096], [0.535, 7.675, 8.442], [0.061, 2.708, 6.633], [8.27, 2.918, 11.712], [7.195, 4.681, 6.134], [7.486, 8.92, 6.722], [1.434, 8.998, 8.686], [0.747, 5.16, 5.622], [0.999, 7.761, 15.381], [3.81, 9.864, 6.261], [0.024, 6.874, 9.767], [7.122, 0.387, 11.126], [9.964, 10.486, 12.329], [3.02, 2.397, 12.659], [7.202, 4.192, 7.672], [10.064, 4.243, 6.283], [6.979, 5.169, 12.36], [3.113, 6.912, 11.457], [5.148, 2.332, 9.024], [7.341, 6.294, 6.073], [0.371, 0.977, 8.888], [4.209, 1.82, 11.782], [0.99, 4.933, 14.199], [2.702, 7.331, 5.749], [9.688, 4.899, 7.735], [8.979, 2.593, 8.708], [5.714, 4.137, 5.656], [1.723, 6.077, 11.463], [2.161, 3.232, 15.904], [8.15, 4.89, 9.949], [9.943, 1.676, 7.757], [2.954, 8.473, 11.118], [5.21, 1.019, 8.038], [4.23, 0.18, 11.957], [9.625, 1.576, 24.31], [9.712, 5.26, 11.876], [10.087, 7.839, 20.21], [0.875, 3.969, 22.294], [2.628, 5.386, 22.775], [0.875, 2.723, 23.882], [7.881, 7.968, 23.885], [9.216, 0.943, 18.79], [6.127, 5.387, 22.775], [8.298, 3.864, 20.064], [5.549, 4.06, 15.55], [8.169, 8.663, 20.259], [8.638, 8.733, 16.148], [5.611, 1.148, 18.7], [4.937, 5.13, 18.306], [7.887, 9.217, 22.302], [8.054, 6.475, 14.825], [0.877, 6.496, 22.495], [9.628, 10.632, 22.788], [0.879, 9.218, 22.302], [0.946, 6.235, 19.974], [7.368, 2.242, 18.918], [9.631, 9.264, 24.264], [2.627, 9.266, 24.258], [7.876, 2.721, 23.88], [2.625, 4.019, 24.25], [2.776, 3.933, 18.537], [6.393, 6.33, 18.982], [9.626, 4.017, 24.255], [4.376, 1.248, 22.491], [9.8, 2.647, 19.609], [2.634, 10.456, 20.674], [6.195, 4.991, 20.571], [9.518, 10.336, 20.672], [4.478, 9.081, 20.206], [3.84, 4.246, 16.767], [4.378, 6.5, 22.487], [4.491, 2.21, 17.212], [6.124, 4.017, 24.246], [5.312, 7.891, 18.031], [2.625, 10.634, 22.784], [6.828, 9.041, 17.185], [2.632, 6.823, 24.303], [4.436, 2.302, 19.854], [7.879, 1.244, 22.496], [9.679, 5.252, 20.582], [9.956, 3.992, 16.097], [2.639, 5.384, 20.704], [2.626, 1.578, 24.306], [7.708, 10.016, 18.833], [0.874, 1.246, 22.497], [4.374, 3.974, 22.292], [6.126, 10.635, 22.783], [5.848, 10.493, 20.576], [6.128, 6.824, 24.302], [1.069, 6.373, 18.095], [7.882, 3.969, 22.294], [7.879, 6.497, 22.491], [1.324, 6.793, 13.752], [4.17, 4.21, 20.023], [4.375, 2.724, 23.876], [4.38, 7.97, 23.881], [9.627, 6.822, 24.307], [9.628, 5.384, 22.78], [3.577, 6.038, 15.868], [0.878, 7.969, 23.886], [7.937, 7.542, 18.466], [6.129, 9.266, 24.255], [2.379, 7.991, 19.795], [4.378, 9.222, 22.299], [6.124, 1.577, 24.304], [0.956, 9.408, 20.245], [2.329, 1.568, 18.325], [9.581, 6.336, 16.848], [7.68, 3.048, 16.467], [4.164, 10.17, 18.557], [6.225, 7.796, 20.466], [7.847, 4.866, 18.354], [8.325, 8.982, 13.619], [0.161, 10.31, 15.116], [5.577, 5.964, 14.172], [2.244, 10.454, 16.283], [2.794, 7.997, 17.138], [3.396, 6.811, 13.046], [0.492, 10.363, 18.563], [9.284, 1.222, 16.849], [6.289, 8.302, 15.26], [0.545, 2.215, 11.794], [3.731, 1.194, 14.917], [6.334, 10.901, 16.837], [10.496, 7.886, 12.703]]}, "run_times": ["melt and quench of 2 cells with the learned potential PET-MAD, 64 runs (163 atoms): 2,123 to 6,211 s each on 4 vCPUs (AMD EPYC, Intel Xeon).", "r²SCAN relaxation, 128 runs (163 atoms): 343 to 2,501 s each on 16 vCPUs (AMD EPYC, Intel Xeon).", "HSE06 single point, 4 runs (163 atoms): 776 to 2,224 s each on 16 vCPUs (AMD EPYC, Intel Xeon)."]}